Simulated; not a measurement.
{"formula": "YMnFe4", "space_group": "F-43m", "property": "optical response and colour of a metal", "method": {"name": "r²SCAN", "program": "dft", "known_error": "In our tests on 21 metals, its reflectance near 633 nm missed the measured one by 4 percentage points in the median, but by 19 to 28 in copper, TiN and AuAl₂, and in an earlier test by 38 in VN."}, "notes": ["The spectrum is that of independent particles, without local fields or spin–orbit coupling. The free electrons' damping isn't calculated, but taken as 0.1 eV. The transitions between bands are smeared by 0.1 eV, and their lifetimes, which would smooth peaks and dips, are left out.", "A reflectance is a flat surface's at normal incidence, and the colour is that of its mirror reflection in daylight. They and ε are means over polarisations. The film is free-standing and has that mean ε, and the sunlight is AM1.5G. The sphere is far smaller than the wavelength, and a value for a range is a mean over photon energy. The dip is the lowest clear local minimum from 390 to 750 nm, and its place is only rough.", "These are the figures of the magnetic order that is given, and can change much with that order. The plasma energy and colour can be far off if the moments are false.", "The lowest plasmon is taken as the first energy at which ε₁ rises through zero with an ε₂ under 2, or under 5 if that zero is sharp. The strongest peak of energy loss can lie far higher. Over 8 eV ε₁ often grazes zero, so the plasmon can be many eV wide, and another zero could have counted. Its energy hasn't been tested against measurement.", "The remaining notes are on the crystal's structure and ground state.", "r²SCAN puts the magnetic metals Cr, Fe and Co too low in energy beside many of their compounds, so one that has been made can seem unstable, most of all where that element is among its competing phases.", "r²SCAN can give a metal moments that are too large, or that the real one lacks, and can choose the wrong order."], "structure": {"cell": {"a": 7.104}, "sites": [["Y", "4a", 0, 0, 0], ["Mn", "4c", 0.25, 0.25, 0.25], ["Fe", "16e", 0.6247, 0.6247, 0.6247]], "relaxed_in": "r²SCAN", "starting_structure": "a calculated one from the Alexandria database"}, "values": {"unscreened_plasma_energy_of_free_electrons_eV": 3.52, "lowest_plasmon_eV": 8.9, "interband_onset_eV": null, "reflectance_percent": {"450 nm": 56, "550 nm": 59, "633 nm": 60, "650 nm": 60}, "permittivity_at_633_nm": {"ε1": -4.0, "ε2": 24}, "dip_in_reflectance": {"wavelength_nm": 420, "reflectance_percent": 51}, "interband_ε2": {"0.5 eV": 47, "0.75 eV": 38, "1 eV": 44, "1.25 eV": 33, "1.5 eV": 27, "2 eV": 23, "3 eV": 14, "5 eV": 6.7}, "plasmonic_quality_−ε1/ε2_at_633_nm": 0.17, "colour_CIELAB": {"L*": 81, "a*": 1, "b*": 3, "C*": 4}, "sunlight_absorbed_by_an_opaque_piece_percent": 39, "daylight_through_a_10_nm_film_percent": 22, "absorption_of_a_small_sphere_in_water_um2_per_um3": {"400 to 700 nm": 16, "700 to 1350 nm": 4.5}, "mean_interband_ε2_from_800_to_2500_nm": 37}, "ground_state": {"method": "r²SCAN", "program": "dft", "energy_above_hull_meV_per_atom": 116, "magnetic_order": "ferromagnetic"}, "notes_on_the_results": {"notes": ["The mean ε₁ first rises through zero at 0.76 eV, but with an ε₂ of 41 that is too damped to count as a plasmon. The lowest zero that is sharp, or has little loss, is the plasmon at 8.90 eV.", "Up to 8 eV, the mean ε₂ of the transitions between bands has a local peak of 8.3 at 5.7 eV. It is already over 1 at 0.3 eV, the lowest energy that is looked at, so no onset is given. A clear window, in which it stays under 1 just above the plasmon, is looked for only where the plasmon lies under 5 eV.", "The absorption of a small sphere of it in water has no strong, clear peak between 0.5 and 5 eV, but rises to 72 μm² per μm³ by 5 eV. The sphere's plasmon needs ε₁ near −3.5 and a small ε₂."]}, "run_times": {"this_property": ["r²SCAN single point with independent-particle optics (6 atoms, 1,024 k-points, 111 bands, k·p interpolation between the k-points, spin-polarised): 2.2 min on 4 vCPUs (Intel Xeon)."]}}